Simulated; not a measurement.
{"formula": "C12H12Dy2N2O16", "space_group": "P-1", "property": "electric field gradients and quadrupole couplings", "method": {"name": "r²SCAN+rVV10", "program": "our DFT code", "known_error": "In our tests on 74 crystals, 83 quadrupole couplings of various elements lay typically 10% from the measured ones, and within 25% four times in five, though small ones can be far off."}, "notes": ["The gradients are for atoms at rest. Vzz is the tensor's principal value of largest size. A coupling is the size of eQVzz/h, for the isotope's tabulated quadrupole moment Q (Stone, IAEA, INDC(NDS)-0833, 2021). A site's number counts its element's sites in the structure's order.", "Our tests had no ²H, and no ¹⁴N in a molecule. Where water or a CH₃, NH₃ or NH₄ group turns, a measured coupling is an average, and can be far smaller.", "Any hyperfine field from the 4f moments of Dy is left out.", "The remaining notes are on the crystal's structure and ground state.", "Dy is calculated as trivalent, with its 4f electrons held in the core, so their moment and levels are left out. Its PAW file is pslibrary's, regenerated with an added f projector that was set by agreement with VASP.", "The gap in r²SCAN+rVV10 is usually too narrow, but the 4f levels that are left out, above all Pr's and Tb's, can really lie inside a wide gap, and make the real one narrower still."], "caution": "Some of these results are doubtful; see the notes after them.", "values": {"sites": {"N": {"Vzz_1e21_V_per_m2": -7.93, "asymmetry": 0.07, "Vzz_axis": "at 90° to its shortest bond (to C)", "isotope": "14N", "quadrupole_coupling_size_MHz": 3.92, "highest_NQR_line_MHz": 3.01}, "H1": {"Vzz_1e21_V_per_m2": 2.71, "asymmetry": 0.07, "isotope": "2H", "quadrupole_coupling_size_MHz": 0.187, "highest_NQR_line_MHz": 0.144}, "H2": {"Vzz_1e21_V_per_m2": 2.6, "asymmetry": 0.07, "isotope": "2H", "quadrupole_coupling_size_MHz": 0.18, "highest_NQR_line_MHz": 0.138}, "H3": {"Vzz_1e21_V_per_m2": 3.79, "asymmetry": 0.14, "isotope": "2H", "quadrupole_coupling_size_MHz": 0.262, "highest_NQR_line_MHz": 0.205}, "H4": {"Vzz_1e21_V_per_m2": 3.26, "asymmetry": 0.14, "isotope": "2H", "quadrupole_coupling_size_MHz": 0.225, "highest_NQR_line_MHz": 0.177}, "H5": {"Vzz_1e21_V_per_m2": 2.68, "asymmetry": 0.07, "isotope": "2H", "quadrupole_coupling_size_MHz": 0.186, "highest_NQR_line_MHz": 0.142}, "H6": {"Vzz_1e21_V_per_m2": 2.66, "asymmetry": 0.1, "isotope": "2H", "quadrupole_coupling_size_MHz": 0.184, "highest_NQR_line_MHz": 0.142}, "Dy": {"Vzz_1e21_V_per_m2": null}, "C1": {"Vzz_1e21_V_per_m2": 3.13, "asymmetry": 0.4}, "C2": {"Vzz_1e21_V_per_m2": 3.37, "asymmetry": 0.34}, "C3": {"Vzz_1e21_V_per_m2": 3.33, "asymmetry": 0.44}, "C4": {"Vzz_1e21_V_per_m2": 4.02, "asymmetry": 0.34}, "C5": {"Vzz_1e21_V_per_m2": 3.76, "asymmetry": 0.26}, "C6": {"Vzz_1e21_V_per_m2": 3.87, "asymmetry": 0.25}, "O1": {"Vzz_1e21_V_per_m2": -14.1, "asymmetry": 0.78, "isotope": "17O", "quadrupole_coupling_size_MHz": 8.72, "highest_NQR_line_MHz": 2.39}, "O2": {"Vzz_1e21_V_per_m2": -13.9, "asymmetry": 0.54, "isotope": "17O", "quadrupole_coupling_size_MHz": 8.61, "highest_NQR_line_MHz": 2.46}, "O3": {"Vzz_1e21_V_per_m2": -13.0, "asymmetry": 0.8, "isotope": "17O", "quadrupole_coupling_size_MHz": 8.08, "highest_NQR_line_MHz": 2.21}, "O4": {"Vzz_1e21_V_per_m2": -12.7, "asymmetry": 0.38, "isotope": "17O", "quadrupole_coupling_size_MHz": 7.87, "highest_NQR_line_MHz": 2.3}, "O5": {"Vzz_1e21_V_per_m2": -12.4, "asymmetry": 0.5, "isotope": "17O", "quadrupole_coupling_size_MHz": 7.65, "highest_NQR_line_MHz": 2.2}, "O6": {"Vzz_1e21_V_per_m2": -13.1, "asymmetry": 0.58, "isotope": "17O", "quadrupole_coupling_size_MHz": 8.08, "highest_NQR_line_MHz": 2.29}, "O7": {"Vzz_1e21_V_per_m2": -10.9, "asymmetry": 0.67, "isotope": "17O", "quadrupole_coupling_size_MHz": 6.72, "highest_NQR_line_MHz": 1.88}, "O8": {"Vzz_1e21_V_per_m2": -12.8, "asymmetry": 0.35, "isotope": "17O", "quadrupole_coupling_size_MHz": 7.93, "highest_NQR_line_MHz": 2.32}}}, "structure": {"cell": {"a": 6.619, "b": 7.749, "c": 9.122, "alpha": 95.53, "beta": 112.1, "gamma": 94.25}, "sites": [["N", "2i", 0.0673, 0.3758, 0.4104], ["H", "2i", 0.0204, 0.8246, 0.7814], ["H", "2i", 0.0384, 0.7774, 0.4503], ["H", "2i", 0.068, 0.435, 0.908], ["H", "2i", 0.1071, 0.239, 0.8874], ["H", "2i", 0.2391, 0.2944, 0.272], ["H", "2i", 0.2473, 0.7375, 0.6281], ["Dy", "2i", 0.379, 0.7655, 0.2153], ["C", "2i", 0.0971, 0.6778, 0.5283], ["C", "2i", 0.1253, 0.2372, 0.32], ["C", "2i", 0.1621, 0.5387, 0.4347], ["C", "2i", 0.2363, 0.0996, 0.4208], ["C", "2i", 0.3897, 0.0372, 0.9832], ["C", "2i", 0.417, 0.5304, 0.9244], ["O", "2i", -0.0048, 0.6833, 0.0951], ["O", "2i", 0.2404, 0.956, 0.3475], ["O", "2i", 0.3023, 0.5818, 0.38], ["O", "2i", 0.2804, 0.9918, 0.0614], ["O", "2i", 0.2824, 0.6263, 0.9461], ["O", "2i", 0.3148, 0.1363, 0.5702], ["O", "2i", 0.3378, 0.139, 0.8788], ["O", "2i", 0.4257, 0.4771, 0.7936]], "relaxed_in": "r²SCAN+rVV10", "starting_structure": "a measured one from the Crystallography Open Database"}, "ground_state": {"method": "r²SCAN+rVV10", "program": "our DFT code", "energy_above_hull_meV_per_atom": 122, "magnetic_order_without_4f_moments": "none"}, "notes_on_the_results": {"notes": ["In 10²¹ V/m², Vzz comes out as +7.4 (asymmetry 0.18) at Dy. That isn't given as a value, since the 4f electrons are frozen as a round shell, which leaves out their own gradient.", "By Löwdin's projections, N's p orbital along the axis of Vzz holds 1.54 electrons, and the two across it 1.18 each on average. These counts move charge from anions to cations, so they compare only between sites with like neighbours, and to about 0.03 electron. In our tests such counts followed large changes of a gradient, but not always those of about 10%.", "Where the asymmetry is near 1, Vzz's sign and axis say little."]}, "run_times": {"this_property": ["Our DFT code, r²SCAN+rVV10 single point with electric field gradients (44 atoms, 96 k-points): 36 s on 16 vCPUs (AMD EPYC).", "Our DFT code, r²SCAN+rVV10 single point (44 atoms, 96 k-points): 38 s on 16 vCPUs (AMD EPYC).", "Together these used 20 vCPU-minutes."]}}